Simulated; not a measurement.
{"formula": "RhIrZnGe", "space_group": "F-43m", "property": "Bader charges", "method": {"name": "r²SCAN, with Bader's analysis of the density", "program": "our DFT code", "known_error": "In our tests on over 100 crystals, our DFT code's and VASP's mean charges of an element differed by 0.01 e in the median, and by about 0.3 e at most, in perchlorates, where our DFT code's match a calculation with all the electrons."}, "notes": ["A Bader charge is not an oxidation state: in a salt it's usually smaller, and in an alloy it also counts how the atoms share the space.", "Our own script averages the atoms' charges, and gives any maximum of the density on a bond between two like atoms of a non-metal or metalloid to those atoms.", "Electrons between the atoms, as in an electride, count as an atom's unless the density has a maximum there.", "The values leave out spin–orbit coupling."], "values": {"mean_charges_e": {"Rh": -0.37, "Ir": -0.82, "Zn": 0.61, "Ge": 0.58}, "mean_basin_volumes_Å3": {"Rh": 15.2, "Ir": 17.9, "Zn": 9.7, "Ge": 11.8}}, "structure": {"cell": {"a": 6.019}, "sites": [["Rh", "4a", 0, 0, 0], ["Ir", "4b", 0.5, 0.5, 0.5], ["Zn", "4c", 0.25, 0.25, 0.25], ["Ge", "4d", 0.75, 0.75, 0.75]], "relaxed_in": "r²SCAN", "starting_structure": "a calculated one from the Alexandria database"}, "ground_state": {"method": "r²SCAN", "program": "our DFT code", "energy_above_hull_meV_per_atom": 74, "magnetic_order": "none"}, "run_times": {"this_property": ["Our DFT code, r²SCAN single point with Bader charges (4 atoms, 16×16×16 k-mesh): 17 s on 4 vCPUs (AMD EPYC)."]}}